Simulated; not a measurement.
{"formula": "BaRh2Sn", "space_group": "P6_3/mmc", "property": "optical response and colour of a metal", "method": {"name": "r²SCAN", "program": "dft", "known_error": "In our tests on 21 metals, its reflectance near 633 nm missed the measured one by 4 percentage points in the median, but by 19 to 28 in copper, TiN and AuAl₂, and in an earlier test by 38 in VN."}, "notes": ["The spectrum is that of independent particles, without local fields or spin–orbit coupling. The free electrons' damping isn't calculated, but taken as 0.1 eV. The transitions between bands are smeared by 0.1 eV, and their lifetimes, which would smooth peaks and dips, are left out.", "A reflectance is a flat surface's at normal incidence, and the colour is that of its mirror reflection in daylight. They and ε are means over polarisations. The film is free-standing and has that mean ε, and the sunlight is AM1.5G. The sphere is far smaller than the wavelength, and a value for a range is a mean over photon energy. The dip is the lowest clear local minimum from 390 to 750 nm, and its place is only rough.", "The lowest plasmon is taken as the first energy at which ε₁ rises through zero with an ε₂ under 2, or under 5 if that zero is sharp. The strongest peak of energy loss can lie far higher. Over 8 eV ε₁ often grazes zero, so the plasmon can be many eV wide, and another zero could have counted. Its energy hasn't been tested against measurement."], "values": {"unscreened_plasma_energy_of_free_electrons_eV": 4.11, "least_unscreened_plasma_energy_over_polarisations_eV": 1.43, "polarisation_of_plasmon_and_onset": "across c", "lowest_plasmon_eV": 10.46, "interband_onset_eV": null, "reflectance_percent": {"450 nm": 47, "550 nm": 48, "633 nm": 50, "650 nm": 51}, "permittivity_at_633_nm": {"ε1": 0.19, "ε2": 12}, "dip_in_reflectance": {"wavelength_nm": 490, "reflectance_percent": 44}, "interband_ε2": {"0.5 eV": 34, "0.75 eV": 33, "1 eV": 27, "1.25 eV": 15, "1.5 eV": 15, "2 eV": 12, "3 eV": 11, "5 eV": 3.1}, "colour_CIELAB": {"L*": 74, "a*": 2, "b*": 1, "C*": 2}, "sunlight_absorbed_by_an_opaque_piece_percent": 45, "daylight_through_a_10_nm_film_percent": 36, "width_of_hyperbolic_range_eV": 0.07, "absorption_of_a_small_sphere_in_water_um2_per_um3": {"400 to 700 nm": 19, "700 to 1350 nm": 5.6}, "mean_interband_ε2_from_800_to_2500_nm": 25}, "structure": {"cell": {"a": 4.572, "c": 11.192}, "sites": [["Ba", "2c", "1/3", "2/3", 0.25], ["Rh", "4f", "1/3", "2/3", 0.5327], ["Sn", "2a", 0, 0, 0]], "relaxed_in": "r²SCAN", "starting_structure": "a calculated one from the Alexandria database"}, "ground_state": {"method": "r²SCAN", "program": "dft", "energy_above_hull_meV_per_atom": 23, "magnetic_order": "none"}, "notes_on_the_results": {"notes": ["The free electrons' plasma energy is 4.11 eV (4.9 across c and 1.4 along c). The plasmon is given for light polarised across c, where the crystal conducts best. That polarisation's ε₁ first rises through zero at 4.79 eV, but with an ε₂ of 2.6 that is too damped to count as a plasmon. With such a loss a zero counts only if its width is under a fifth of its energy, and this one's width is 1.12 eV. The lowest zero that is sharp, or has little loss, is the plasmon at 10.46 eV.", "Up to 8 eV, the mean ε₂ of the transitions between bands has local peaks of 34 at 0.6 eV and 4.6 at 7.1 eV. For light polarised across c, the ε₂ of the transitions between bands is already over 1 at 0.3 eV, the lowest energy that is looked at, so no onset is given. A clear window, in which it stays under 1 just above the plasmon, is looked for only where the plasmon lies under 5 eV.", "At 633 nm, by axis, ε is −4.7 + 12i across c and 10 + 11i along c. Depending on the polarisation, it reflects 55% across c and 39% along c, a contrast of 16 points.", "Between 0.5 and 5 eV, a small sphere of it in water absorbs with its most prominent peak at 4.32 eV, where its cross-section for each volume is 105 μm² per μm³ and ε is −1.9 + 3.2i for the polarisation that absorbs most. The sphere's plasmon needs ε₁ near −3.5 and a small ε₂.", "From 1.22 eV to 1.29 eV the crystal is hyperbolic: ε₁ is negative for one polarisation and positive for another, and in both larger in size than ε₂. The loss matters least at 1.24 eV, where ε is −20 + 19i across c and 10 + 9.5i along c. Its lower end is set by the positive ε₁, and just beyond it ε is 10 + 11i along c. Its upper end is set by the negative ε₁, and just beyond it ε is −16 + 16i across c."]}, "run_times": {"this_property": ["r²SCAN single point with independent-particle optics (8 atoms, 400 k-points, 147 bands, k·p interpolation between the k-points): 97 s on 4 vCPUs (AMD EPYC)."]}}